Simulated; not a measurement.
{"formula": "BaSn3Ge", "space_group": "Cm", "property": "Mössbauer parameters", "of": {"nucleus": "119Sn"}, "method": {"name": "r²SCAN", "program": "dft", "known_error": "In our tests its isomer shifts missed 27 measured ones by 0.12 mm/s on average, and its splittings were typically a quarter off, and too large for tin(II)."}, "notes": ["The parameters are for atoms at rest. Velocities are for the γ ray of 23.87 keV. The splitting has the sign of eQVzz, for the excited level's tabulated quadrupole moment Q of −132 mb (Stone, IAEA, INDC(NDS)-0833, 2021). A site's number counts its element's sites in the structure's order.", "The isomer shift is against CaSnO₃ or SnO₂, from the density at the nucleus by a straight line that is fitted to the measured shifts of 27 sites. How well it ranks similar crystals hasn't been tested.", "Spin–orbit coupling is left out, which can move the gradients at and beside Sn. In our tests it moved some heavy elements' by next to nothing, and Bi's in Bi₂Se₃ by over half.", "The remaining notes are on the crystal's structure and ground state.", "r²SCAN puts grey tin, the reference for Sn, about 0.1 eV per atom too far below white tin, the metal (against the real difference in Mehl et al., arXiv:2010.07168). So a metal's formation energy can be about 0.1 eV too high for each Sn atom, as our fit to measured intermetallics also finds, with a wide scatter. That changes its energy above the hull only where elemental Sn is a competing phase."], "structure": {"cell": {"a": 11.619, "b": 5.184, "c": 5.374, "beta": 109}, "sites": [["Ba", "2a", 0, 0, 0], ["Sn", "2a", 0.2495, 0, 0.7369], ["Sn", "2a", 0.3945, 0, 0.374], ["Sn", "2a", 0.7487, 0, 0.2988], ["Ge", "2a", 0.6461, 0, 0.711]], "relaxed_in": "r²SCAN", "starting_structure": "a calculated one from the Alexandria database"}, "values": {"sites": {"Sn1": {"isomer_shift_mm_per_s": 2.52, "quadrupole_splitting_mm_per_s": 1.14, "Vzz_1e21_V_per_m2": -13.7, "asymmetry": 0.08, "Vzz_axis": "at 66° to its shortest bond (to Ge)"}, "Sn2": {"isomer_shift_mm_per_s": 2.44, "quadrupole_splitting_mm_per_s": -0.6, "Vzz_1e21_V_per_m2": 7.11, "asymmetry": 0.29, "Vzz_axis": "at 17° to its shortest bond (to Ge)"}, "Sn3": {"isomer_shift_mm_per_s": 2.56, "quadrupole_splitting_mm_per_s": 0.91, "Vzz_1e21_V_per_m2": -10.8, "asymmetry": 0.32, "Vzz_axis": "at 57° to its shortest bond (to Ge)"}}, "mean_isomer_shift_mm_per_s": 2.51}, "ground_state": {"method": "r²SCAN", "program": "dft", "energy_above_hull_meV_per_atom": 121, "magnetic_order": "none"}, "notes_on_the_results": {"notes": ["By Löwdin's projections, Sn1's valence shell holds 1.51 s and 2.49 p electrons, of which the p orbital along the axis of Vzz holds 0.97 electrons, and the two across it 0.76 each on average; Sn2's valence shell holds 1.50 s and 2.53 p electrons, of which the p orbital along the axis of Vzz holds 0.79 electrons, and the two across it 0.87 each on average; Sn3's valence shell holds 1.54 s and 2.46 p electrons, of which the p orbital along the axis of Vzz holds 0.94 electrons, and the two across it 0.76 each on average. These counts move charge from anions to cations, so they compare only between sites with like neighbours, and to about 0.03 electron. In our tests such counts followed large changes of a gradient, but not always those of about 10%. In a few test crystals an s electron was worth about +3.6 mm/s of shift, and a p electron −0.4.", "The remaining notes are on the crystal's structure and ground state.", "The crystal's relaxation began in space group P1 with 5 atoms in the primitive cell, and ended within 0.03 Å of the higher symmetry of space group Cm."]}, "run_times": {"this_property": ["r²SCAN single point with electric field gradients, 2 runs (5 atoms): 19 s (1,200 k-points) and 53 s (2,704 k-points) on 16 vCPUs (AMD EPYC).", "r²SCAN single point (5 atoms, 630 k-points): 27 s on 16 vCPUs (AMD EPYC).", "Together these used 26 vCPU-minutes."]}}